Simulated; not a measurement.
{"formula": "Ca2TaWN5", "space_group": "Cmc2_1", "property": "relaxed structure and formation energy", "method": {"name": "r²SCAN", "program": "dft", "known_error": "On compounds other than oxides and halides in our tests, it missed measured formation enthalpies by 0.06 eV per atom and volumes by 1.6% on average. Its competing phases and elements may have used one too. Put on one zero, their energies agreed within 0.13 meV per atom in nine of ten, but about one magnetic run in fifty ended in another state."}, "notes": ["A learned potential took the relaxation's first steps, and DFT finished it. No distortion of lower symmetry was looked for, except any that an order of spins or orbitals brings, so the crystal may be unstable against one.", "The values with spin–orbit coupling rest on a further run, with no atom moved. All the others leave it out.", "The hull is built from a list of measured and predicted phases of these elements, in the same method. Most of those were relaxed by a learned potential and then loosely by DFT, which in a few left the potential's cell as it was.", "In our tests the cohesive energies of 22 transition metals missed by 0.4 eV per atom on average, and a compound carries its elements' errors in proportion.", "A label such as Ca1 counts that element's sites, in the structure's order.", "The formation energy is relative to fcc Ca, bcc Ta, bcc W and N₂ molecules.", "Our list of phases has no other structure of this formula, so none was compared.", "The gap in r²SCAN is typically 20 to 30% too narrow, by our tests."], "values": {"formation_energy_eV_per_atom": -1.153, "energy_above_hull_meV_per_atom": 62, "cohesive_energy_eV_per_atom": 6.05, "band_gap_eV": 1.92, "gap_is_direct": false, "least_direct_gap_eV": 2.04, "density_g_per_cm3": 7.09, "volume_Å3_per_atom": 13.4, "magnetic_order": "none", "formation_energy_with_spin_orbit_eV_per_atom": -1.145, "band_gap_with_spin_orbit_eV": 1.9, "least_direct_gap_with_spin_orbit_eV": 2.02, "dimensions_of_bonding": 3, "is_polar": true, "nearest_neighbours_Å": {"W–N": 1.8, "Ta–N": 1.88, "Ca–N": 2.39}, "neighbours": {"Ca1": "8 N (6 at 2.39 to 2.50 and 2 at 3.37 Å), 2 Ta at 3.21 Å and 2 Ca at 3.29 Å [6 more N at 4.03 to 4.11 Å]", "Ca2": "7 N at 2.42 to 2.64 Å", "Ta": "6 N at 1.88 to 2.42 Å, 2 W at 3.13 Å, 3 Ca at 3.21 Å and 2 Ta at 3.29 Å [TaN₆ octahedron, uneven bonds, angles 73 to 107°]", "W": "5 N (4 at 1.80 to 1.92 and 1 at 2.54 Å), 2 Ta at 3.13 Å and 2 W at 3.29 Å", "N1": "2 W at 1.92 Å (118° apart), 1 Ca at 2.39 Å and 1 Ta at 2.42 Å", "N2": "2 Ta at 2.05 Å (107° apart) and 3 Ca (1 at 2.46 and 2 at 2.64 Å)", "N3": "1 W at 1.88 Å, 2 Ta at 2.29 Å and 3 Ca (1 at 2.42 and 2 at 3.37 Å)", "N4": "1 Ta at 1.88 Å, 4 Ca (2 at 2.49 and 2 at 2.62 Å) and 1 W at 2.54 Å", "N5": "1 W at 1.80 Å and 4 Ca (2 at 2.50 and 2 at 2.53 Å)"}, "shortest_distances_of_other_pairs_Å": {"Ca–W": 3.37}, "lowest_mixture_of_other_formulas": [{"formula": "Ca3W2N6", "space_group": "I4/mmm", "share_of_atoms": 0.611, "formation_energy_eV_per_atom": -1.102, "structure_is_by_analogy": true}, {"formula": "CaTa2N4", "space_group": "Cmcm", "share_of_atoms": 0.389, "formation_energy_eV_per_atom": -1.394, "structure_is_from": "OQMD"}], "energy_above_that_mixture_meV_per_atom": 62}, "structure": {"cell": {"a": 3.286, "b": 13.36, "c": 10.987}, "sites": [["Ca", "4a", 0, 0.0917, 0], ["Ca", "4a", 0, 0.1481, 0.3468], ["Ta", "4a", 0, 0.2284, 0.6222], ["W", "4a", 0, 0.4517, 0.2266], ["N", "4a", 0, 0.0478, 0.6367], ["N", "4a", 0, 0.2754, 0.0108], ["N", "4a", 0, 0.3138, 0.2584], ["N", "4a", 0, 0.3655, 0.6622], ["N", "4a", 0, 0.4941, 0.8765]], "relaxed_in": "r²SCAN", "before_relaxation": {"source": "a calculated one from the Alexandria database", "space_group": "Cmc2_1", "cell": {"a": 3.312, "b": 13.376, "c": 11.129}, "sites": [["Ca", "4a", 0, 0.0902, 0], ["Ca", "4a", 0, 0.1485, 0.3455], ["Ta", "4a", 0, 0.229, 0.6208], ["W", "4a", 0, 0.4517, 0.2253], ["N", "4a", 0, 0.0492, 0.6351], ["N", "4a", 0, 0.2743, 0.01], ["N", "4a", 0, 0.3123, 0.2563], ["N", "4a", 0, 0.3677, 0.661], ["N", "4a", 0, 0.4943, 0.8756]]}}, "notes_on_the_results": {"notes": ["Through its 8 N, Ca1 shares faces with 2 Ca, edges with 4 Ca, 3 Ta and 4 W, and corners with 4 Ca and 3 Ta. Through its 7 N, Ca2 shares faces with 2 Ca, edges with 4 Ca, 3 Ta and 2 W, and corners with 4 Ca, 2 Ta and 1 W. Through its 6 N, Ta shares edges with 6 Ca, 2 Ta and 2 W, and corners with 5 Ca and 1 W. Through its 5 N, W shares edges with 6 Ca and 2 Ta, and corners with 1 Ca, 1 Ta and 2 W (W–N–W 118°).", "No moments survive from a start with parallel spins.", "The band gap is indirect, from a point near k = (0.2, 0.83, 0) to a point near k = (0.17, 0, 0). The least direct gap lies at a point near k = (0.18, 0.44, 0). Here k is in the reciprocal axes of the conventional cell."]}, "run_times": {"relaxation_and_ground_state": ["The learned potential PET-MAD, first guess at the structure, which DFT may not use (18 atoms): 13 s on 4 vCPUs (AMD EPYC).", "r²SCAN single point, 3 runs (18 atoms): from 14 s (24 k-points) to 34 s (180 k-points) on 4 vCPUs (AMD EPYC), summing to 72 s.", "r²SCAN relaxation (18 atoms, 81 k-points, 9 steps): 18 s on 16 vCPUs (AMD EPYC).", "r²SCAN single point with band energies (18 atoms, 81 k-points, bands at 70 k-points): 17 s on 16 vCPUs (AMD EPYC).", "r²SCAN single point with band energies, 2 runs (18 atoms, 81 k-points): 18 s (bands at 24 k-points) and 24 s (bands at 10 k-points) on 4 vCPUs (AMD EPYC).", "r²SCAN+SOC single point with band energies (18 atoms, 24 k-points, bands at 14 k-points): 21 s on 16 vCPUs (AMD EPYC).", "Together these used 23 vCPU-minutes."]}}